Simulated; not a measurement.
{"formula": "Bi3SbTe6", "space_group": "R-3m", "property": "refractive index and optical absorption", "method": {"name": "r²SCAN with spin–orbit coupling, by independent particles, without excitons, local fields or phonons", "program": "dft"}, "notes": ["Optical spectrum by independent particles, in the DFT code with r²SCAN and spin–orbit coupling, on the structure that r²SCAN+rVV10 relaxed, without excitons, local fields or phonons. Each transition is smeared by 0.1 eV, which limits how well an onset is placed.", "Local fields would lower the index and the absorption most for light polarised perpendicular to its layers.", "The remaining notes are on the crystal's structure and ground state.", "The ground state's band edges weren't searched for again with spin–orbit coupling, so its gap with that may be too wide. The ground state's two gaps alone don't show whether spin–orbit coupling has inverted the bands.", "Without spin–orbit coupling, the gap in r²SCAN+rVV10 of a compound of Pb, Bi or Po can be far wider than the real one, as it is in PbTe and Bi₂Te₃.", "With spin–orbit coupling a gap in r²SCAN+rVV10 is usually too narrow, unless the bands are inverted, so it needn't be nearer the real one than the gap without."], "caution": "Some of these results are doubtful; see the notes after them.", "values": {"refractive_index_at_589_nm": null, "onset_of_direct_absorption_at_1_per_μm_eV": null}, "structure": {"cell": {"a": 8.737, "c": 31.327}, "sites": [["Bi", "18h", 0.1659, 0.8341, 0.7316], ["Sb", "6c", 0, 0, 0.3972], ["Te", "3a", 0, 0, 0], ["Te", "6c", 0, 0, 0.2126], ["Te", "9e", 0.5, 0, 0], ["Te", "18h", 0.162, 0.838, 0.5481]], "relaxed_in": "r²SCAN+rVV10", "starting_structure": "an ordered model of a disordered alloy, made by putting other elements into a structure from the Materials Project or the Crystallography Open Database and relaxing it with the learned potential PET-OMat"}, "ground_state": {"method": "r²SCAN+rVV10", "program": "dft", "energy_above_hull_meV_per_atom": 0, "magnetic_order": "none"}, "notes_on_the_results": {"notes": ["Since the spectrum couldn't be moved to HSE06's gap, none of the figures in these notes is given as a value.", "The coupling has inverted r²SCAN's bands, as their symmetry shows, so the gap has closed and opened again. A shift would move such a gap the wrong way. So the spectrum isn't moved to HSE06's gap. r²SCAN's least direct gap is 0.18 eV with the coupling and 0.58 without, and its band gap 0.09 and 0.58.", "Averaged over polarisations, absorption reaches 1 per μm (10⁴ cm⁻¹) at 0.18 eV, which is 0.09 eV above the band gap of 0.09 eV, and 10 per μm at 0.81 eV. At 589 nm (2.10 eV) it is 94 per μm.", "Up to 7 eV, the mean ε₂ has a peak of 46 at 1.5 eV.", "With the ions held, the mean permittivity is 58.84 in the static limit, for a long-wave index of 7.67 and a birefringence of 1.939. At 589 nm the mean refractive index is 3.92 (3.69 across c and 4.36 along c), with a birefringence of 0.673. That photon's energy lies above the direct gap, so the index there is the real part of a complex one, and can change fast with the wavelength. The mean index doesn't rise from 656 nm to 486, where it is 4.67 and 2.91, so it has no Abbe number.", "Sunlight (AM1.5G) offers 69.0 mA/cm² above the band gap of 0.09 eV, of which a film 500 nm thick on a mirror, with no reflection at its front, absorbs 68.9 by direct transitions. With only the radiative loss of a perfect absorber with that gap, the film's efficiency would be 0.2%.", "Without the coupling, by the same functional and shift, absorption would reach 1 per μm at 0.79 eV, which is 0.21 eV above its band gap of 0.58 eV; at 589 nm the absorption would be 111 per μm and the index 6.12; the film's efficiency would be 16.1%."], "on_the_method": {"known_error": "Our tests don't cover a spectrum that fails its checks."}}, "run_times": {"this_property": ["r²SCAN single point (20 atoms, 16 k-points): 9 s on 4 vCPUs (AMD EPYC).", "r²SCAN single point (20 atoms, 108 k-points): 12 s on 16 vCPUs (AMD EPYC).", "r²SCAN single point with band energies, 2 runs (20 atoms, 36 k-points): 12 s (bands at 14 k-points) and 15 s (bands at 39 k-points) on 16 vCPUs (AMD EPYC).", "HSE06 single point with band energies (20 atoms, 25 k-points, bands at 5 k-points): 45 s on 32 vCPUs (AMD EPYC).", "r²SCAN+SOC single point with band energies (20 atoms, 25 k-points, with a search for the band edges over many further k-points): 74 s on 16 vCPUs (AMD EPYC).", "r²SCAN+SOC ground state and band symmetries (20 atoms, 4×4×4 k-mesh): 4.3 min on 16 vCPUs (AMD EPYC).", "r²SCAN+SOC single point with independent-particle optics (20 atoms, 108 k-points, 864-point k-mesh for the optics, 236 empty bands): 83 min on 32 vCPUs (AMD EPYC).", "r²SCAN single point with independent-particle optics, 2 runs (20 atoms, 118 empty bands): 3.9 min (108 k-points, 864-point k-mesh for the optics) and 16 min (4×4×4 k-mesh) on 16 vCPUs (AMD EPYC).", "Together these used 51 vCPU-hours."]}}